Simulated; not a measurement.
{"material": "amorphous As₄₁Ge₂₄Te₂₇Se₈", "nominal_atomic_percent": {"As": 41.0, "Ge": 24.0, "Se": 8.0, "Te": 27.0}, "how_its_cells_were_made": "A learned potential (a NEP) cooled 6 melts of about 100 atoms (starting temperature 1200 K) at 0.7 K/ps, under 0.3 GPa, and another, PET-MAD, annealed them. VASP, in r²SCAN+rVV10 without spin, then relaxed each glass's atoms and volume at 0 K. The melts were cooled under a load, which was chosen to bring six trial glasses near their measured densities. So fast a quench leaves more disorder than a real glass has, and the composition may really crystallise or unmix.", "cell": "Number 5 of 6. One cell's values scatter about the glass's.", "atoms_in_the_cell": {"As": 40, "Ge": 23, "Se": 8, "Te": 26}, "structure": {"method": "A learned potential's quench, last relaxed in r²SCAN+rVV10 by our DFT code.", "cubic_cell_side_angstrom": 14.257, "positions_angstrom": {"As": [[11.88, 10.94, 0.39], [11.62, 11.81, 7.34], [12.66, 9.66, 8.02], [5.99, 11.3, 7.84], [10.91, 13.17, 14.16], [8.77, 7.86, 10.92], [0.49, 2.56, 5.59], [4.18, 10.81, 6.14], [6.95, 6.26, 11.63], [10.83, 13.85, 10.82], [1.68, 8.65, 12.29], [9.41, 11.54, 8.38], [12.2, 1.68, 11.14], [3.51, 3.67, 3.0], [7.79, 6.92, 13.88], [3.29, 7.09, 11.12], [0.31, 0.96, 1.42], [8.99, 13.93, 9.16], [10.24, 2.42, 12.37], [10.82, 6.43, 11.17], [3.41, 13.6, 10.96], [3.03, 5.64, 13.18], [2.63, 1.42, 6.03], [0.75, 13.31, 2.9], [4.78, 12.45, 4.41], [5.25, 13.83, 13.0], [6.06, 10.41, 1.1], [1.25, 6.31, 5.54], [4.3, 7.59, 14.13], [11.55, 10.27, 12.26], [5.49, 11.39, 13.15], [6.51, 3.87, 8.06], [9.93, 9.46, 0.98], [2.29, 12.12, 7.18], [7.22, 3.88, 3.83], [3.67, 3.55, 5.43], [7.32, 12.34, 1.98], [5.38, 8.17, 11.95], [7.98, 11.79, 6.35], [8.56, 7.91, 8.44]], "Ge": [[12.48, 12.75, 9.39], [9.14, 10.91, 2.84], [10.72, 14.01, 2.21], [1.33, 8.05, 3.8], [12.25, 7.93, 12.56], [4.12, 10.93, 2.55], [12.54, 1.29, 2.72], [8.49, 12.82, 14.1], [7.8, 5.8, 7.26], [10.19, 3.12, 8.6], [3.11, 0.22, 0.04], [3.85, 3.01, 10.74], [0.65, 10.14, 7.08], [2.89, 14.08, 4.1], [9.02, 0.3, 5.26], [12.76, 7.04, 0.6], [9.36, 2.72, 4.49], [1.18, 0.34, 10.82], [3.55, 11.6, 9.35], [10.71, 4.71, 12.96], [13.49, 11.44, 11.22], [6.02, 3.01, 5.79], [11.97, 8.77, 5.7]], "Se": [[8.64, 0.83, 2.65], [10.98, 12.15, 3.7], [7.79, 11.25, 12.44], [9.84, 4.58, 6.74], [5.96, 6.39, 1.09], [4.55, 1.0, 9.64], [10.34, 0.91, 7.6], [14.23, 7.21, 11.41]], "Te": [[8.27, 9.63, 4.96], [4.2, 4.81, 8.83], [11.22, 7.8, 2.57], [7.49, 0.87, 13.52], [1.34, 2.89, 11.45], [14.21, 13.38, 12.83], [0.96, 7.54, 1.28], [0.04, 0.07, 8.49], [2.26, 11.97, 0.96], [12.58, 3.58, 9.33], [1.99, 7.93, 7.49], [4.37, 1.16, 2.33], [1.38, 10.25, 10.21], [11.35, 3.61, 3.0], [8.43, 2.97, 10.53], [13.27, 0.42, 5.1], [7.15, 6.3, 4.74], [3.87, 8.48, 3.48], [12.95, 6.26, 5.78], [8.86, 4.74, 0.53], [6.48, 0.55, 6.22], [4.99, 3.87, 12.95], [0.93, 3.74, 3.22], [14.1, 10.09, 4.5], [13.02, 4.54, 14.14], [6.06, 8.68, 8.35]]}}, "density": {"method": "The volume that VASP's r²SCAN+rVV10 gave after the learned potential's quench.", "known_error": "It was about 4% under the measured density in 32 chalcogenide glasses and films.", "g_per_cm3": 4.94}, "thermal_conductivity": {"method": "Calculated by the harmonic theory of Allen and Feldman, in r²SCAN+rVV10 without spin, by our plane-wave PAW DFT code. That relaxed the cell's atoms again at its volume, to 0.003 eV/Å, and found its force constants by perturbation theory, at 300 eV and Γ. They were interpolated to 4×4×4 wavevectors. The long-ranged forces of the Born charges are left out in this cell, where the filled and empty levels at that k-point, which may be a defect's, lie within 0.5 eV, and the levels there are smeared by 0.05 eV. A mode's diffusivity sums its couplings to the others by the heat flux, and we gave that sum's delta function a Gaussian's standard deviation of 0.41 meV, which is four spacings of the lower half of the modes. The modes have Bose–Einstein statistics, and the structure is frozen at every temperature. Anharmonicity, the long free paths of sound waves, any electrons' heat and a film's interfaces are left out.", "known_error": "It usually reads low, and it failed its check on changes. For about 35 chalcogenide glasses and films at room temperature, it gave a median of about 0.75 of the measured value, and 0.6 to 1.15 for eight in ten. Most bulk selenides read about 0.7, as did Ge₂Sb₂Te₅, the best-measured film, while one laboratory's films and two Te-rich glasses mostly read high. It followed the changes among bulk Ge–Ga–Se glasses, but among like tellurides it did worse than assuming none. Other temperatures are unchecked, and many such glasses soften or crystallise below 600 K.", "cautions": ["Some of these results are doubtful; see the notes after them."], "at_300_k_w_per_m_k": 0.15, "along_x_y_and_z_at_300_k_w_per_m_k": [0.178, 0.138, 0.134], "by_temperature_w_per_m_k": {"100 K": 0.136, "150 K": 0.144, "200 K": 0.147, "250 K": 0.149, "300 K": 0.15, "400 K": 0.151, "500 K": 0.151, "600 K": 0.151}, "notes_on_the_results": {"cautions": ["In this cell, some interpolated modes away from Γ are imaginary, and are left out."]}}, "run_times": ["r²SCAN+rVV10 relaxation, perturbation theory and Allen–Feldman sums in our DFT code (97 atoms): 942 s on 16 vCPUs (AMD EPYC)."]}